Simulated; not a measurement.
{"formula": "HgGa4Sb4Te", "space_group": "R3m", "property": "Raman spectrum", "method": {"name": "harmonic modes at Γ, from force constants by displacements in r²SCAN+rVV10, and Born charges and Raman tensors by perturbation theory in r²SCAN, with Placzek's formula for a powder's areas at 532 nm and 300 K, off resonance", "program": "The DFT code, with our own scripts for the modes, their symmetries and their areas", "known_error": "In our tests on 40 insulators, half of 110 measured Raman lines were met within 1.4%, and nine in ten within 7%."}, "notes": ["Strongest means of largest area. Widths aren't calculated, and a narrow line may stand taller.", "Only a few kinds of bond are examined in naming a mode's motion, so it may also stretch others.", "Polar modes are given at their transverse frequencies, with only the Raman area that is scattered within about 15 cm⁻¹ of those. Their longitudinal and oblique waves scatter at other frequencies, and are left out of the lines, the total and the shares.", "Stability away from Γ wasn't calculated.", "The remaining notes are on the crystal's structure and ground state.", "Without spin–orbit coupling, a narrow gap in r²SCAN+rVV10 of a compound of Sb, Te, Hg or Tl can be too wide as well as too narrow.", "With spin–orbit coupling a gap in r²SCAN+rVV10 is usually too narrow, so it needn't be nearer the real one than the gap without."], "caution": "Some of these results are doubtful; see the notes after them.", "values": {"lines_allowed_by_symmetry": 18, "strongest_line_cm-1": null, "strongest_line_percent_of_area": null, "strongest_line_efficiency_1e-9_per_cm_per_sr": null, "total_efficiency_1e-9_per_cm_per_sr": null, "lines": [{"frequency_cm-1": 20, "symmetry": "E", "area_percent_of_strongest": null, "kinetic_energy_and_motion": "Hg 53%, Sb 19%, Te 18%"}, {"frequency_cm-1": 31, "symmetry": "E", "area_percent_of_strongest": null, "kinetic_energy_and_motion": "Sb 63%, Ga 37%"}, {"frequency_cm-1": 38, "symmetry": "E", "area_percent_of_strongest": null, "kinetic_energy_and_motion": "Sb 62%, Ga 38%"}, {"frequency_cm-1": 44, "symmetry": "E", "area_percent_of_strongest": null, "kinetic_energy_and_motion": "Sb 62%, Ga 38%"}, {"frequency_cm-1": 71, "symmetry": "A1", "area_percent_of_strongest": null, "kinetic_energy_and_motion": "Sb 45%, Hg 38%, Ga 17%"}, {"frequency_cm-1": 79, "symmetry": "A1", "area_percent_of_strongest": null, "kinetic_energy_and_motion": "Sb 45%, Ga 32%, Te 22%"}, {"frequency_cm-1": 112, "symmetry": "E", "area_percent_of_strongest": null, "kinetic_energy_and_motion": "Te 70%, Hg 29%"}, {"frequency_cm-1": 123, "symmetry": "A1", "area_percent_of_strongest": null, "kinetic_energy_and_motion": "Sb 33%, Te 23%, Hg 23%"}, {"frequency_cm-1": 142, "symmetry": "A1", "area_percent_of_strongest": null, "kinetic_energy_and_motion": "Sb 60%, Ga 20%, Te 19%"}, {"frequency_cm-1": 167, "symmetry": "A1", "area_percent_of_strongest": null, "kinetic_energy_and_motion": "Sb 79%, Hg 18%"}, {"frequency_cm-1": 206, "symmetry": "A1", "area_percent_of_strongest": null, "kinetic_energy_and_motion": "Ga 81%; stretches Ga–Sb"}, {"frequency_cm-1": 213, "symmetry": "A1", "area_percent_of_strongest": null, "kinetic_energy_and_motion": "Ga 72%, Sb 18%"}, {"frequency_cm-1": 215, "symmetry": "E", "area_percent_of_strongest": null, "kinetic_energy_and_motion": "Ga 62%, Sb 38%; stretches Ga–Sb"}, {"frequency_cm-1": 216, "symmetry": "E", "area_percent_of_strongest": null, "kinetic_energy_and_motion": "Ga 62%, Sb 38%; stretches Ga–Sb"}, {"frequency_cm-1": 219, "symmetry": "E", "area_percent_of_strongest": null, "kinetic_energy_and_motion": "Ga 63%, Sb 37%; stretches Ga–Sb"}, {"frequency_cm-1": 222, "symmetry": "E", "area_percent_of_strongest": null, "kinetic_energy_and_motion": "Ga 63%, Sb 37%; stretches Ga–Sb"}, {"frequency_cm-1": 222, "symmetry": "A1", "area_percent_of_strongest": null, "kinetic_energy_and_motion": "Ga 66%, Sb 32%; stretches Ga–Sb"}, {"frequency_cm-1": 225, "symmetry": "A1", "area_percent_of_strongest": null, "kinetic_energy_and_motion": "Ga 66%, Sb 30%; stretches Ga–Sb"}], "optical_modes_by_where_symmetry_allows_them": {"Raman and infrared": "9A1 + 9E"}, "mean_electronic_permittivity": null}, "structure": {"cell": {"a": 4.352, "c": 54.059}, "sites": [["Hg", "3a", 0, 0, 0], ["Ga", "3a", 0, 0, 0.196], ["Ga", "3a", 0, 0, 0.3993], ["Ga", "3a", 0, 0, 0.594], ["Ga", "3a", 0, 0, 0.7976], ["Sb", "3a", 0, 0, 0.0502], ["Sb", "3a", 0, 0, 0.245], ["Sb", "3a", 0, 0, 0.4483], ["Sb", "3a", 0, 0, 0.8466], ["Te", "3a", 0, 0, 0.6425]], "relaxed_in": "r²SCAN+rVV10", "starting_structure": "a calculated one, made by putting other elements into a structure from the Materials Project or the Crystallography Open Database and relaxing it with the learned potential PET-OMat"}, "ground_state": {"method": "r²SCAN+rVV10", "program": "dft", "energy_above_hull_meV_per_atom": 15, "magnetic_order": "none"}, "notes_on_the_results": {"notes": ["In r²SCAN+rVV10 the crystal has almost no gap, so any laser would be in resonance.", "In r²SCAN+rVV10 the least direct gap is only 0.21 eV, under our limit of 0.3 eV, below which the response to a field may not be converged.", "In r²SCAN+rVV10 the least direct gap is only 0.21 eV, under our limit of 0.7 eV, below which a response of third order depends strongly on the gap, and may not be converged. So the lines' areas, the permittivity and any longitudinal frequency are unsettled, and nothing that rests on them counts as a value.", "Its lines under 50 cm⁻¹ aren't counted among the strongest, in the shares or in the efficiencies. They lie close to the laser's own line, and their areas go nearly as the inverse square of an unsure frequency. As calculated, and in percent of the strongest line above 50 cm⁻¹, those areas are 57 at 20, under 1 at 31, 7 at 38 and under 1 at 44 cm⁻¹.", "By the unsettled areas, the line of largest area above 50 cm⁻¹, at 222 cm⁻¹ and of symmetry E, has an efficiency of 80510 × 10⁻⁹ per cm and steradian, and 65% of the area of all the transverse lines above 50 cm⁻¹. Together, they have 123767 × 10⁻⁹ per cm and steradian.", "For the three strongest lines above 50 cm⁻¹ by the unsettled areas, the sites with at least 15% of the kinetic energy are: Ga3 (22%) and Ga1 (16%) in the E line at 222 cm⁻¹; Ga1 (41%) and Sb2 (19%) in the A1 line at 222 cm⁻¹; Ga4 (34%), Ga2 (18%) and Sb3 (16%) in the A1 line at 225 cm⁻¹. An element's sites are numbered in the structure's order.", "With a least direct gap of only 0.21 eV in r²SCAN+rVV10, the Raman strengths are rough, and in our test a gap of 1.2 eV gave ZnO the wrong strongest line. They grow fast as a gap narrows, so any error in the gap shows in them, and a laser of 2.33 eV that is near the real gap, or above it, gives other strengths, by resonance.", "Spin–orbit coupling, which this spectrum leaves out, closes the crystal's calculated gap, and if it closes the real one these values don't hold."]}, "run_times": {"this_property": ["r²SCAN+rVV10 finite-difference Γ-point phonons with their ground state (10 atoms, 169 k-points): 2.0 min on 16 vCPUs (AMD EPYC).", "r²SCAN+rVV10 finite-difference Γ-point phonons with their ground state (10 atoms, 675 k-points): 5.8 min on 16 vCPUs (AMD EPYC).", "r²SCAN DFPT permittivity and Born charges with their ground state (10 atoms, 169 k-points, 1,352-point k-mesh for the density and further k-points of its own for the field's response): 4.0 min on 16 vCPUs (AMD EPYC).", "r²SCAN DFPT Raman tensors and χ⁽²⁾ with their ground state (10 atoms, 49 k-points, 784-point k-mesh for the density and further k-points of its own for the field's response): 43 min on 16 vCPUs (AMD EPYC).", "Together these used 14 vCPU-hours."]}}